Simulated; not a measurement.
{"formula": "La3Ga", "space_group": "Pm-3m", "property": "surface energy and work function", "of": {"face": "(1 1 0)", "termination": "half a plane of La, with LaGa at 1.74 Å beneath it as cut"}, "method": {"name": "r²SCAN on a slab", "program": "dft", "known_error": "In our r²SCAN tests, work functions were 0.2 eV too low on average and up to 0.7 (37 faces of 16 crystals), and five elements' mean surface energies within 21% of measurement; compounds' are untested."}, "notes": ["The surface stress is rough: in our test on one face of a metal, it went from 0.8 to 1.9 N/m with the mesh and the thickness.", "The cut leaves half of one plane on each side, and a face that ends in a whole plane can have very different values.", "The cut breaks 23.2 La–La (3.49 Å) and 17.4 La–Ga (3.49 Å) bonds per nm², for the two new faces together.", "The slab is bare and stoichiometric. A learned potential (PET-OMat) chose its cut and starting positions, from which r²SCAN relaxed it. A reconstruction may have been missed, and no other thickness was tried.", "The remaining notes are on the crystal's structure and ground state.", "A real form can lie above another if it is made at high pressure or temperature. DFT can also misrank two forms, as r²SCAN puts rutile above anatase, and hcp Co above bcc."], "caution": "Some of these results are doubtful; see the notes after them.", "structure": {"cell": {"a": 4.933}, "sites": [["La", "3c", 0, 0.5, 0.5], ["Ga", "1a", 0, 0, 0]], "relaxed_in": "r²SCAN", "starting_structure": "a calculated one from the Materials Project", "slab": {"atoms": 16, "thickness_A": 14.0, "surface_cell": {"a": 4.93, "b": 6.98, "gamma": 90.0}}}, "values": {"surface_energy_J_per_m2": 0.78, "work_function_eV": 2.53, "tensile_surface_stress_averaged_over_directions_N_per_m": 1.4, "outer_atoms_move_out_from_slab_middle_A": {"La": -0.34}}, "ground_state": {"method": "r²SCAN", "program": "dft", "energy_above_hull_meV_per_atom": 72, "magnetic_order": "none"}, "notes_on_the_results": {"notes": ["Relaxing forms new La–La bonds of 3.64 Å in place of severed ones.", "It moves La atoms by up to 1.6 Å, so the values are of a face that has rearranged, and may no longer end as it was cut.", "The remaining notes are on the crystal's structure and ground state.", "The crystal lies 72 meV per atom above another structure of this formula, one from our own calculations in space group P2_1/c."]}, "run_times": {"this_property": ["The learned potential PET-OMat, first guess at the structure, which DFT may not use (4 atoms): 10 s on 4 vCPUs (AMD EPYC).", "The learned potential PET-OMat, screening and relaxations of candidate slabs, 3 runs (at most 112 atoms): from 26 s (1 face) to 2.6 min (9 faces) on 16 vCPUs, summing to 3.5 min.", "r²SCAN relaxation in a fixed cell, 4 runs (cell with vacuum): from 13 s (12 atoms, 64 k-points, 4 steps) to 1.8 min (16 atoms, 48 k-points, 8 steps) on 16 vCPUs (AMD EPYC), summing to 3.6 min.", "r²SCAN single point, 3 runs (cell with vacuum): from 18 s (20 atoms, 64 k-points) to 75 s (16 atoms, 88 k-points) on 16 vCPUs (AMD EPYC), summing to 2.7 min.", "r²SCAN single point, 5 runs: from 16 s (4 atoms, 1,694 k-points) to 41 s (12 atoms, 121 k-points, cell with vacuum) on 4 vCPUs (AMD EPYC), summing to 2.6 min.", "Together these used 2.8 vCPU-hours.", "These runs were for 4 cuts of its faces together."]}}